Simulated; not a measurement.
{"fragment": "H", "formula": "H", "covered_by": "F*, 16 in the cell, or 10.9 a nm²", "face": "θ-CuAl₂(001)", "about": "Part of a network of reactions for the thermal atomic layer deposition of CuAl2 on itself. The slab was cut from the crystal at rev-vdW-DF2's lattice (a = 6.044, c = 4.870 Å), and is 7.1 Å thick, with its lowest 55% of atoms held and Al outermost. In rev-vdW-DF2 it had the lowest surface energy of 29 endings of 9 low-index faces that aren't polar, each in its smallest cell, at chemical potentials midway between those of the film's equilibria with its two neighbouring solids. In rev-vdW-DF2's tests of this slab with Cl, CO and an adatom, a finer k-mesh than the energies' moved an energy of adsorption by up to 0.07 eV (5.8%), a wider cell (where the site was the same) by 0.02 eV (1.8%), and more held layers by 0.10 eV (8.0%), where the percentages are of those energies' mean size. The film is taken to be this form of the crystal, though it may grow in another, or be amorphous.", "method": "Plane-wave PAW DFT in our DFT code. rev-vdW-DF2 made the structures and vibrations, from starts that learned potentials proposed, and r²SCAN+rVV10, optB88-vdW and RPBE are single points on those structures. optB88-vdW is close kin to rev-vdW-DF2, so their agreement shows little. RPBE has no dispersion, so it binds large fragments too weakly, to the slab and to each other. A star marks what is adsorbed. Energies are electronic, with no zero-point energy unless they say so. PET-MAD ran with D3 dispersion. The slab is Al64Cu24, with its lowest 48 atoms held, in a cell of 1.46 nm² by 22.5 Å, with a dipole correction. Its k-mesh is 3×3 for structures and 3×3 for energies, which are extrapolated from a Gaussian smearing of 0.2 eV. Each energy had a search for lower electronic states. rev-vdW-DF2's also tested for a magnet, and the other methods have spin only where it found one. In a bond or a structure the slab's atoms are marked (s) and the layer's (l), and z is from the slab's highest atom under the layer alone. Atoms count as bonded within 1.22 times the sum of their covalent radii plus 0.1 Å, and hollows of different stacking aren't told apart. Wavenumbers are with the slab held still, so by the reduced mass the stretch of a bond to one of its atoms is too low, by up to about half where that atom is much the lighter. The layer is held still too, so the stretch of a heavy atom's bond to one of its light atoms can be several times too low. The layer's copies are spectators, and whatever the equation names is added to them. Every structure has that same count, which stay whole on the slab but are arranged anew, and its energy is taken against the layer alone, as its own search arranged it, which needn't be the lowest way. What is added can squeeze the spectators into the rest of a small cell, which can cost more than on a wide face at this coverage. Only a metal atom that is added, bare or in a complex, may bond to spectators, and not if one of its ligands is their like. Any other bond to one counts as another species, and so as another step. Whether such a layer would form, or last at a process's temperature, isn't tested here.", "the_layer_alone_in_rev-vdW-DF2": {"copies_by_their_bonds": {"F to 2 Al": 14, "F to 1 Al": 2}, "it_rebuilds_the_face": "It moves atoms of the slab by up to about 1.5 Å."}, "known_errors": ["Against 9 binding energies of H, O and small molecules on Ru, Rh and Ir, derived from measurements, the mean absolute error was 0.33 eV (29% of the mean size) in rev-vdW-DF2, 0.49 (43%) in r²SCAN+rVV10, 0.33 (29%) in optB88-vdW and 0.29 (25%) in RPBE. In rev-vdW-DF2, all of them were too strong. RPBE's error is mostly that of NH₃ and two alkanes, which it binds too weakly or not at all. In rev-vdW-DF2, 7 differences between them of over 0.2 eV (0.61 on average) were 25% off, and 100% had the right sign. So rev-vdW-DF2 missed our pass mark (0.2 eV and 25%, with differences under 50% off and 85% right in sign). Trends between faces are barely tested. No measured case had a halogen, a precursor or a large ligand, or was on Mo or a compound.", "That check is of clean faces. Among spectators only two values were checked, water's binding among O on Ru and CO's barrier to burning among O on Rh (with 0.44 of a layer, against the measured 0.5), and the mean absolute error was 0.18 eV (20% of the mean size) in rev-vdW-DF2, 0.33 (37%) in r²SCAN+rVV10, 0.18 (21%) in optB88-vdW and 0.27 (30%) in RPBE. These are too few for a pass.", "A lower arrangement may exist. A fragment that is no step's reactant has seldom had such a start.", "Of 161 random states and tops on covered faces, a search twice as long from another seed found one lower by over 0.1 eV for 29 (18%), by 1.12 eV at most, and only a higher one for 25. It found one for 1 of the 2 that had none.", "In 14 random cases with no spin in the narrower cells, VASP's r²SCAN+rVV10 gave the saddles' heights over their two ends within 0.008 eV of this program's on average (1.0% of their mean size), and 0.04 eV at worst."], "search": "The learned potential PET-MAD relaxed 56 starts, and then 64 changes to the lowest. Some were set aside, as one of the slab's atoms left its site (6 starts). Another learned potential relaxed the lowest again. DFT relaxed 5 of the proposed structures.", "reaction": "0.5 H2(g) → H*", "its_energy_eV": {"covered": {"rev-vdW-DF2": -0.16, "r²SCAN+rVV10": -0.46, "optB88-vdW": -0.13, "RPBE": -0.05, "range": "0.41 eV, 205% of their mean size (0.33 eV without RPBE)", "signs": "agree"}, "clean": {"rev-vdW-DF2": -0.09, "r²SCAN+rVV10": -0.07, "optB88-vdW": -0.14, "RPBE": -0.03}}, "rise_from_the_clean_face_eV": {"rev-vdW-DF2": -0.06, "r²SCAN+rVV10": -0.39, "optB88-vdW": 0.01, "RPBE": -0.01, "range": "0.40 eV, 340% of their mean size (0.40 eV without RPBE)", "signs": "too near zero to tell"}, "in_rev-vdW-DF2": {"bonded": "H to 2 Al", "bonded_on_the_clean_face": "H to 1 Al", "bonds_to_the_slab_Å": {"H1–Al(s)": [1.69, 1.73]}, "bader_charge_e": -0.85, "work_function_eV": {"the_layer_alone": 4.76, "with_it": 4.57}, "wavenumbers_cm-1": "612 1126 1564", "to_the_nearest_spectators_Å": ["H1–F(l) 2.41", "H1–F(l) 2.52", "H1–F(l) 3.77"], "structure_Å": "H1 0.00 0.00 -0.10; Al(s) -0.33 -1.65 -0.51; Al(s) 0.92 0.66 -1.36; F(l) 1.11 -1.99 0.68; F(l) -1.62 -1.73 0.76; F(l) 2.62 2.71 -0.17"}, "notes_on_the_results": {"doubts": ["H*, with the layer, moves an atom of the slab by about 1.57 Å, so it doesn't simply lie on the face as that was cut."]}, "run_times": ["a search for a fragment's layers with the learned potential PET-MAD (112 atoms): 1,731 s on 16 vCPUs (AMD EPYC).", "anneals by molecular dynamics, and relaxations with a learned potential, and not DFT (104 atoms): 91 s on one shared H100.", "relaxations with a learned potential, and not DFT, 2 runs (104 to 105 atoms): 2 s each on one shared H100.", "rev-vdW-DF2 relaxation of a slab in our DFT code, 10 runs (104 to 105 atoms): 76 to 211 s each on 16 vCPUs (AMD EPYC, Intel Xeon).", "rev-vdW-DF2 single point on a slab in our DFT code, with a search for lower electronic states, 3 runs (104 to 105 atoms): 37 to 224 s each on 16 vCPUs (AMD EPYC).", "a search for a fragment's poses with the learned potential PET-MAD (89 atoms): 40 s on 16 vCPUs (AMD EPYC).", "a search for a fragment's poses among spectators with the learned potential PET-MAD (105 atoms): 724 s on 16 vCPUs (Intel Xeon).", "r²SCAN+rVV10 single point on a slab in our DFT code, with a search for lower electronic states, 2 runs (104 to 105 atoms): 138 s each on 16 vCPUs (AMD EPYC).", "optB88-vdW single point on a slab in our DFT code, with a search for lower electronic states, 2 runs (104 to 105 atoms): 37 to 128 s each on 16 vCPUs (AMD EPYC, Intel Xeon).", "RPBE single point on a slab in our DFT code, with a search for lower electronic states, 2 runs (104 to 105 atoms): 28 to 36 s each on 16 vCPUs (AMD EPYC).", "rev-vdW-DF2 force constants of an adsorbate by finite differences in our DFT code (105 atoms): 143 s on 16 vCPUs (AMD EPYC)."]}